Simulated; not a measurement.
{"formula": "Li2TiO3", "space_group": "C2/c", "property": "band gap under pressure", "method": {"name": "r²SCAN, from cells of slightly less and more volume with the shape and atoms relaxed, at 0 K", "program": "dft", "known_error": "In our tests of r²SCAN on nine mostly stiff crystals without moments, the gap's dE/d ln V was on average 1.0 eV from the measured one and its dE/dP 7 meV per GPa, though a soft crystal's error per GPa can be many times that."}, "notes": ["The remaining notes are on the crystal's structure and ground state.", "In a wide-gap oxide of Ti, V, Nb, Ta, Mo or W, the gap in r²SCAN is typically 0 to 15% below the measured edge of absorption, by our tests."], "caution": "Some of these results are doubtful; see the notes after them.", "structure": {"cell": {"a": 5.047, "b": 8.761, "c": 9.694, "beta": 100.23}, "sites": [["Li", "4c", 0.25, 0.25, 0], ["Li", "4e", 0, 0.5842, 0.25], ["Li", "8f", 0.2396, 0.4203, 0.4995], ["Ti", "4e", 0, 0.2494, 0.25], ["Ti", "4e", 0, 0.9172, 0.25], ["O", "8f", 0.1057, 0.0842, 0.1365], ["O", "8f", 0.1389, 0.406, 0.1341], ["O", "8f", 0.1401, 0.2371, 0.6364]], "relaxed_in": "r²SCAN", "starting_structure": "a measured one from the Crystallography Open Database"}, "values": {"gap_slope_with_pressure_meV_per_GPa": -8.0, "gap_slope_with_log_volume_eV": 0.94, "least_direct_gap_slope_with_log_volume_eV": 0.11, "hydrostatic_bulk_modulus_GPa": 117}, "ground_state": {"method": "r²SCAN", "program": "dft", "energy_above_hull_meV_per_atom": 0, "band_gap_eV": 3.56, "magnetic_order": "none"}, "notes_on_the_results": {"notes": ["With 2% less and more volume (steps of 0.02 in ln V), and the shape and atoms relaxed, the pressure changes by +2.44 and −2.23 GPa, which is a bulk modulus of 117 GPa. Each 1% of volume changes a by 0.27%, b by 0.28% and c by 0.45%, and the angles too.", "The r²SCAN gap changes by −20 meV when squeezed and by +17 meV when stretched, so dE/d ln V is 0.94 eV and dE/dP is −8.0 meV per GPa.", "The least direct gap changes by −3 meV when squeezed and by +1 meV when stretched, so its dE/d ln V is 0.11 eV and its dE/dP is −0.9 meV per GPa. The two sides differ, so that slope is rough.", "A slope of under 1 eV in the volume is within the method's error, so even its sign is unsure."]}, "run_times": {"this_property": ["r²SCAN relaxation in a fixed cell, 7 runs (24 atoms, 245 k-points): from 13 s (1 step) to 94 s (5 steps) on 16 vCPUs (AMD EPYC), summing to 4.0 min.", "r²SCAN single point with band energies, 3 runs (24 atoms, 50 k-points, bands at 58 k-points): 6 to 12 s each on 16 vCPUs (AMD EPYC), summing to 27 s.", "Together these used 72 vCPU-minutes."]}}